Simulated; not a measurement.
{"material": "amorphous Er₂Zr₂O₇ on GaN", "family": "amorphous insulators on GaN and silicon carbide", "design": {"channel": "GaN", "host": "Er", "guest": "Zr", "share": 0.5, "nitrogen": 0}, "what": "one periodic stack of partly crystallised Er₂Zr₂O₇ and GaN(0001), with two interfaces", "formula": "Er18Ga120Zr18H18N120O72", "method": "Quenched from the melt with the learned potential PET-MAD, and partly relaxed in r²SCAN (our DFT code) with the channel's inner planes held. The barriers use this stack's line-up, HSE06 edges for the channel, and dielectric-dependent PBE0 edges for the vibrating glass. The channel is two mirrored halves, whose backs are capped with hydrogen and face each other across a gap.", "check_against_measurements": {"summary": "Barriers for holes were compared with 18 photoemission values from three groups, mostly of simple oxides on GaN. A change of insulator within one group's values was 0.63 eV off, against 1.03 eV for predicting no change, but among the metal oxides alone it was hardly better than predicting no change. Barriers for electrons failed the same check (1.6 eV off, no better than no change), and oxynitrides, the interface's own dipole and the other properties are unchecked.", "properties": {"barrier for holes": {"bar": "missed, with an error in a change of 0.63 eV, where 0.5 was allowed and predicting no change gives 1.03", "least_change_taken_as_resolved": "0.65 eV"}}, "failed": {"barrier for electrons": "an error in a change of 1.63 eV, against a bar of 0.50 and 1.60 for predicting no change"}}, "known_limit": "Against 12 measured cases on GaN and SiC, ten of this method's conduction edges were within about 0.8 eV, as often high as low. MgO's was about 3 eV too low, and that of an oxide of Al and Ti 1.5 eV too high. So a change in the barrier for electrons between insulators was no better than predicting none. Where our DFT code holds a lanthanide's 4f shell in the core, it uses pslibrary's PAW files with an added f projector. That projector was set by agreement with VASP, so a repeat in VASP isn't wholly independent.", "caveats": ["The learned potential treated Er as Y. DFT has Er with its 4f shell in the core, so the edges leave out any 4f levels.", "By our own rule, a cell is partly crystallised if its cations' strongest Bragg peak is over half a perfect crystal's. Glassy ones have 0.15 to 0.4 of it, and some lie between.", "The hybrid's gaps of these glasses can miss those of real films by about 2 eV either way. Silica's is 9.9 eV against a measured 8.9 (Afanas'ev and Stesmans, 2000), and MgO's barriers on GaN are 2.3 eV for holes and 0.1 for electrons, against a measured 1.2 and 2.8 (Supardan and colleagues, 2019)."], "caution": "Some of these results are doubtful; see the notes after them.", "against_photoemission": "This very pair wasn't compared. In the check's ZrO₂ on GaN, the insulator's conduction edge over the channel's valence edge is 0.32 eV below one group's measured value, and the barrier for holes is 0.75 eV above one group's measured value. This design may miss by another amount.", "quench_ps": 13.8, "partly_crystallised": true, "strongest_bragg_peak_of_the_cations": 0.825, "barriers_ev": {"electrons": 1.708, "holes": 0.978}, "r2scan_gap_at_one_k_point_ev": 2.102, "largest_force_left_ev_angstrom": 0.094, "structure_from_learned_potential": {"lattice_angstrom": [[9.567, 5.524, 0.0], [-9.567, 5.524, 0.0], [0.0, 0.0, 44.879]], "sites_fractional": [["Ga", 0.0111, 0.5109, 0.6261], ["Ga", 0.1631, 0.8377, 0.625], ["Ga", 0.9948, 0.9978, 0.6268], ["Ga", 0.1682, 0.339, 0.618], ["Ga", 0.3378, 0.6719, 0.6273], ["Ga", 0.336, 0.1679, 0.6173], ["Ga", 0.5117, 0.5034, 0.6265], ["Ga", 0.6713, 0.8409, 0.625], ["Ga", 0.4969, 0.9973, 0.6279], ["Ga", 0.671, 0.3302, 0.6254], ["Ga", 0.8378, 0.6686, 0.6231], ["Ga", 0.8385, 0.1731, 0.6267], ["N", 0.1755, 0.6772, 0.6105], ["N", 0.3331, 0.001, 0.6101], ["N", 0.1664, 0.1681, 0.6123], ["N", 0.3404, 0.5031, 0.6124], ["N", 0.5019, 0.8362, 0.6111], ["N", 0.504, 0.3348, 0.6107], ["N", 0.6705, 0.6713, 0.6105], ["N", 0.8377, 0.0077, 0.6107], ["N", 0.6663, 0.1624, 0.6119], ["N", 0.8371, 0.4981, 0.6108], ["N", 0.0003, 0.8388, 0.6095], ["N", 0.0028, 0.3391, 0.6099], ["Ga", 0.1681, 0.668, 0.5676], ["Ga", 0.3336, 0.9975, 0.5666], ["Ga", 0.1645, 0.1648, 0.5661], ["Ga", 0.3366, 0.5033, 0.5673], ["Ga", 0.5003, 0.8341, 0.568], ["Ga", 0.5029, 0.3357, 0.5665], ["Ga", 0.6678, 0.6683, 0.5673], ["Ga", 0.8334, 0.0009, 0.5677], ["Ga", 0.6662, 0.165, 0.5682], ["Ga", 0.8342, 0.4996, 0.5675], ["Ga", 0.0002, 0.834, 0.5669], ["Ga", 0.9977, 0.3338, 0.5665], ["N", 0.0, 0.5, 0.5531], ["N", 0.1667, 0.8333, 0.5531], ["N", 0.0, 0.0, 0.5531], ["N", 0.1667, 0.3333, 0.5531], ["N", 0.3333, 0.6667, 0.5531], ["N", 0.3333, 0.1667, 0.5531], ["N", 0.5, 0.5, 0.5531], ["N", 0.6667, 0.8333, 0.5531], ["N", 0.5, 0.0, 0.5531], ["N", 0.6667, 0.3333, 0.5531], ["N", 0.8333, 0.6667, 0.5531], ["N", 0.8333, 0.1667, 0.5531], ["Ga", 0.0, 0.5, 0.5094], ["Ga", 0.1667, 0.8333, 0.5094], ["Ga", 0.0, 0.0, 0.5094], ["Ga", 0.1667, 0.3333, 0.5094], ["Ga", 0.3333, 0.6667, 0.5094], ["Ga", 0.3333, 0.1667, 0.5094], ["Ga", 0.5, 0.5, 0.5094], ["Ga", 0.6667, 0.8333, 0.5094], ["Ga", 0.5, 0.0, 0.5094], ["Ga", 0.6667, 0.3333, 0.5094], ["Ga", 0.8333, 0.6667, 0.5094], ["Ga", 0.8333, 0.1667, 0.5094], ["N", 0.1667, 0.6667, 0.4952], ["N", 0.3333, 1.0, 0.4952], ["N", 0.1667, 0.1667, 0.4952], ["N", 0.3333, 0.5, 0.4952], ["N", 0.5, 0.8333, 0.4952], ["N", 0.5, 0.3333, 0.4952], ["N", 0.6667, 0.6667, 0.4952], ["N", 0.8333, 1.0, 0.4952], ["N", 0.6667, 0.1667, 0.4952], ["N", 0.8333, 0.5, 0.4952], ["N", 0.0, 0.8333, 0.4952], ["N", 1.0, 0.3333, 0.4952], ["Ga", 0.1667, 0.6667, 0.4516], ["Ga", 0.3333, 1.0, 0.4516], ["Ga", 0.1667, 0.1667, 0.4516], ["Ga", 0.3333, 0.5, 0.4516], ["Ga", 0.5, 0.8333, 0.4516], ["Ga", 0.5, 0.3333, 0.4516], ["Ga", 0.6667, 0.6667, 0.4516], ["Ga", 0.8333, 1.0, 0.4516], ["Ga", 0.6667, 0.1667, 0.4516], ["Ga", 0.8333, 0.5, 0.4516], ["Ga", 0.0, 0.8333, 0.4516], ["Ga", 1.0, 0.3333, 0.4516], ["N", 0.0, 0.5, 0.4373], ["N", 0.1667, 0.8333, 0.4373], ["N", 0.0, 0.0, 0.4373], ["N", 0.1667, 0.3333, 0.4373], ["N", 0.3333, 0.6667, 0.4373], ["N", 0.3333, 0.1667, 0.4373], ["N", 0.5, 0.5, 0.4373], ["N", 0.6667, 0.8333, 0.4373], ["N", 0.5, 0.0, 0.4373], ["N", 0.6667, 0.3333, 0.4373], ["N", 0.8333, 0.6667, 0.4373], ["N", 0.8333, 0.1667, 0.4373], ["Ga", 0.0, 0.5, 0.3937], ["Ga", 0.1667, 0.8333, 0.3937], ["Ga", 0.0, 0.0, 0.3937], ["Ga", 0.1667, 0.3333, 0.3937], ["Ga", 0.3333, 0.6667, 0.3937], ["Ga", 0.3333, 0.1667, 0.3937], ["Ga", 0.5, 0.5, 0.3937], ["Ga", 0.6667, 0.8333, 0.3937], ["Ga", 0.5, 0.0, 0.3937], ["Ga", 0.6667, 0.3333, 0.3937], ["Ga", 0.8333, 0.6667, 0.3937], ["Ga", 0.8333, 0.1667, 0.3937], ["N", 0.1667, 0.6667, 0.3794], ["N", 0.3333, 1.0, 0.3794], ["N", 0.1667, 0.1667, 0.3794], ["N", 0.3333, 0.5, 0.3794], ["N", 0.5, 0.8333, 0.3794], ["N", 0.5, 0.3333, 0.3794], ["N", 0.6667, 0.6667, 0.3794], ["N", 0.8333, 1.0, 0.3794], ["N", 0.6667, 0.1667, 0.3794], ["N", 0.8333, 0.5, 0.3794], ["N", 0.0, 0.8333, 0.3794], ["N", 1.0, 0.3333, 0.3794], ["H", 0.3333, 1.0, 0.3567], ["H", 0.1667, 0.1667, 0.3567], ["H", 0.3333, 0.5, 0.3567], ["H", 0.5, 0.8333, 0.3567], ["H", 0.6667, 0.6667, 0.3567], ["H", 0.6667, 0.1667, 0.3567], ["H", 0.8333, 0.5, 0.3567], ["H", 0.0, 0.8333, 0.3567], ["H", 1.0, 0.3333, 0.3567], ["Ga", 0.0004, 0.5034, 0.9998], ["Ga", 0.168, 0.8363, 0.0], ["Ga", 0.0005, 0.0028, 0.9978], ["Ga", 0.1697, 0.3366, 0.9999], ["Ga", 0.3422, 0.6662, 0.0001], ["Ga", 0.3392, 0.1664, 0.0013], ["Ga", 0.5036, 0.5002, 0.9978], ["Ga", 0.6704, 0.8389, 0.0011], ["Ga", 0.4989, 0.9973, 0.0006], ["Ga", 0.6671, 0.3314, 0.0018], ["Ga", 0.8338, 0.667, 0.0001], ["Ga", 0.8387, 0.174, 0.0011], ["N", 0.1716, 0.6676, 0.013], ["N", 0.3339, 0.9991, 0.0155], ["N", 0.1687, 0.1674, 0.013], ["N", 0.3376, 0.4988, 0.0141], ["N", 0.5029, 0.8345, 0.0152], ["N", 0.5029, 0.3367, 0.0147], ["N", 0.668, 0.6689, 0.0137], ["N", 0.8378, 0.0051, 0.0142], ["N", 0.6675, 0.1647, 0.0147], ["N", 0.8343, 0.5008, 0.0147], ["N", 0.9995, 0.8361, 0.0137], ["N", 0.0052, 0.3396, 0.0147], ["Ga", 0.1675, 0.6667, 0.0572], ["Ga", 0.3333, 0.9996, 0.0583], ["Ga", 0.1665, 0.1664, 0.0572], ["Ga", 0.3343, 0.4998, 0.0575], ["Ga", 0.5003, 0.8336, 0.0582], ["Ga", 0.5003, 0.3344, 0.0579], ["Ga", 0.6665, 0.6665, 0.0574], ["Ga", 0.8344, 0.0006, 0.0577], ["Ga", 0.6666, 0.1659, 0.0581], ["Ga", 0.8338, 0.5003, 0.058], ["Ga", 1.0, 0.8341, 0.0573], ["Ga", 0.001, 0.3345, 0.058], ["N", 0.0, 0.5, 0.0721], ["N", 0.1667, 0.8333, 0.0721], ["N", 0.0, 0.0, 0.0721], ["N", 0.1667, 0.3333, 0.0721], ["N", 0.3333, 0.6667, 0.0721], ["N", 0.3333, 0.1667, 0.0721], ["N", 0.5, 0.5, 0.0721], ["N", 0.6667, 0.8333, 0.0721], ["N", 0.5, 0.0, 0.0721], ["N", 0.6667, 0.3333, 0.0721], ["N", 0.8333, 0.6667, 0.0721], ["N", 0.8333, 0.1667, 0.0721], ["Ga", 0.0, 0.5, 0.1157], ["Ga", 0.1667, 0.8333, 0.1157], ["Ga", 0.0, 0.0, 0.1157], ["Ga", 0.1667, 0.3333, 0.1157], ["Ga", 0.3333, 0.6667, 0.1157], ["Ga", 0.3333, 0.1667, 0.1157], ["Ga", 0.5, 0.5, 0.1157], ["Ga", 0.6667, 0.8333, 0.1157], ["Ga", 0.5, 0.0, 0.1157], ["Ga", 0.6667, 0.3333, 0.1157], ["Ga", 0.8333, 0.6667, 0.1157], ["Ga", 0.8333, 0.1667, 0.1157], ["N", 0.1667, 0.6667, 0.13], ["N", 0.3333, 1.0, 0.13], ["N", 0.1667, 0.1667, 0.13], ["N", 0.3333, 0.5, 0.13], ["N", 0.5, 0.8333, 0.13], ["N", 0.5, 0.3333, 0.13], ["N", 0.6667, 0.6667, 0.13], ["N", 0.8333, 1.0, 0.13], ["N", 0.6667, 0.1667, 0.13], ["N", 0.8333, 0.5, 0.13], ["N", 0.0, 0.8333, 0.13], ["N", 1.0, 0.3333, 0.13], ["Ga", 0.1667, 0.6667, 0.1736], ["Ga", 0.3333, 1.0, 0.1736], ["Ga", 0.1667, 0.1667, 0.1736], ["Ga", 0.3333, 0.5, 0.1736], ["Ga", 0.5, 0.8333, 0.1736], ["Ga", 0.5, 0.3333, 0.1736], ["Ga", 0.6667, 0.6667, 0.1736], ["Ga", 0.8333, 1.0, 0.1736], ["Ga", 0.6667, 0.1667, 0.1736], ["Ga", 0.8333, 0.5, 0.1736], ["Ga", 0.0, 0.8333, 0.1736], ["Ga", 1.0, 0.3333, 0.1736], ["N", 0.0, 0.5, 0.1879], ["N", 0.1667, 0.8333, 0.1879], ["N", 0.0, 0.0, 0.1879], ["N", 0.1667, 0.3333, 0.1879], ["N", 0.3333, 0.6667, 0.1879], ["N", 0.3333, 0.1667, 0.1879], ["N", 0.5, 0.5, 0.1879], ["N", 0.6667, 0.8333, 0.1879], ["N", 0.5, 0.0, 0.1879], ["N", 0.6667, 0.3333, 0.1879], ["N", 0.8333, 0.6667, 0.1879], ["N", 0.8333, 0.1667, 0.1879], ["Ga", 0.0, 0.5, 0.2315], ["Ga", 0.1667, 0.8333, 0.2315], ["Ga", 0.0, 0.0, 0.2315], ["Ga", 0.1667, 0.3333, 0.2315], ["Ga", 0.3333, 0.6667, 0.2315], ["Ga", 0.3333, 0.1667, 0.2315], ["Ga", 0.5, 0.5, 0.2315], ["Ga", 0.6667, 0.8333, 0.2315], ["Ga", 0.5, 0.0, 0.2315], ["Ga", 0.6667, 0.3333, 0.2315], ["Ga", 0.8333, 0.6667, 0.2315], ["Ga", 0.8333, 0.1667, 0.2315], ["N", 0.1667, 0.6667, 0.2457], ["N", 0.3333, 1.0, 0.2457], ["N", 0.1667, 0.1667, 0.2457], ["N", 0.3333, 0.5, 0.2457], ["N", 0.5, 0.8333, 0.2457], ["N", 0.5, 0.3333, 0.2457], ["N", 0.6667, 0.6667, 0.2457], ["N", 0.8333, 1.0, 0.2457], ["N", 0.6667, 0.1667, 0.2457], ["N", 0.8333, 0.5, 0.2457], ["N", 0.0, 0.8333, 0.2457], ["N", 1.0, 0.3333, 0.2457], ["H", 0.3333, 1.0, 0.2685], ["H", 0.1667, 0.1667, 0.2685], ["H", 0.3333, 0.5, 0.2685], ["H", 0.5, 0.8333, 0.2685], ["H", 0.6667, 0.6667, 0.2685], ["H", 0.6667, 0.1667, 0.2685], ["H", 0.8333, 0.5, 0.2685], ["H", 0.0, 0.8333, 0.2685], ["H", 1.0, 0.3333, 0.2685], ["O", 0.3982, 0.9016, 0.8428], ["Zr", 0.5523, 0.9352, 0.7511], ["Zr", 0.5023, 0.1467, 0.9332], ["Zr", 0.7948, 0.4797, 0.9337], ["Er", 0.8146, 0.0275, 0.6971], ["Er", 0.2611, 0.9688, 0.8732], ["O", 0.6784, 0.8584, 0.9594], ["Er", 0.2455, 0.9998, 0.7532], ["O", 0.4219, 0.9718, 0.9034], ["O", 0.591, 0.5107, 0.7743], ["O", 0.7585, 0.6817, 0.7104], ["Er", 0.7266, 0.7232, 0.7561], ["Zr", 0.812, 0.0385, 0.9318], ["O", 0.9955, 0.0107, 0.9556], ["O", 0.693, 0.1022, 0.9089], ["O", 0.9814, 0.9876, 0.6676], ["O", 0.9837, 0.1889, 0.9068], ["O", 0.3599, 0.1686, 0.9606], ["O", 0.8677, 0.6629, 0.663], ["O", 0.1688, 0.3441, 0.9581], ["Zr", 0.7604, 0.9954, 0.8178], ["O", 0.5177, 0.5163, 0.9566], ["O", 0.1149, 0.7878, 0.8411], ["O", 0.3998, 0.7428, 0.7765], ["O", 0.3408, 0.1708, 0.7219], ["O", 0.0751, 0.5313, 0.6637], ["O", 0.0981, 0.8115, 0.7232], ["O", 0.5577, 0.5723, 0.8902], ["O", 0.7499, 0.8543, 0.9052], ["O", 0.8286, 0.9145, 0.7843], ["Er", 0.0089, 0.6138, 0.7564], ["O", 0.7387, 0.1108, 0.8509], ["O", 0.6728, 0.0948, 0.7222], ["Er", 0.3028, 0.7882, 0.9328], ["O", 0.8337, 0.6522, 0.9588], ["O", 0.1439, 0.8501, 0.6653], ["Er", 0.0352, 0.6061, 0.8745], ["O", 0.8803, 0.6849, 0.7781], ["O", 0.1768, 0.5793, 0.7253], ["O", 0.1434, 0.7868, 0.9024], ["O", 0.4772, 0.9853, 0.96], ["O", 0.4158, 0.4306, 0.8359], ["O", 0.4416, 0.7249, 0.9014], ["Er", 0.5238, 0.1477, 0.7014], ["Zr", 0.2916, 0.5555, 0.7566], ["Zr", 0.4402, 0.3564, 0.7466], ["O", 0.1661, 0.536, 0.9049], ["O", 0.6393, 0.8148, 0.8447], ["Zr", 0.744, 0.2747, 0.8728], ["O", 0.8926, 0.4073, 0.9046], ["O", 0.3901, 0.9387, 0.7302], ["O", 0.3679, 0.1647, 0.9041], ["O", 0.2488, 0.3605, 0.7723], ["O", 0.1207, 0.2987, 0.8354], ["O", 0.683, 0.8584, 0.6654], ["Er", 0.7181, 0.4747, 0.8069], ["O", 0.1729, 0.8198, 0.7843], ["O", 0.6639, 0.318, 0.6662], ["Zr", 0.0398, 0.3789, 0.9314], ["O", 0.1938, 0.5882, 0.8423], ["Zr", 0.0736, 0.1438, 0.8675], ["Er", 0.9969, 0.8273, 0.9299], ["O", 0.5551, 0.5101, 0.666], ["Zr", 0.2662, 0.7581, 0.8148], ["Er", 0.9929, 0.8499, 0.8115], ["Zr", 0.7311, 0.7239, 0.8701], ["Er", 0.3163, 0.5261, 0.8713], ["Zr", 0.0013, 0.3842, 0.8114], ["O", 0.9766, 0.4923, 0.9579], ["O", 0.662, 0.3178, 0.9606], ["Er", 0.5383, 0.6713, 0.6907], ["O", 0.9041, 0.4124, 0.8463], ["O", 0.6233, 0.8266, 0.7294], ["Er", 0.2084, 0.1883, 0.9324], ["O", 0.3823, 0.6739, 0.9596], ["O", 0.9274, 0.9773, 0.8436], ["O", 0.4484, 0.9855, 0.667], ["O", 0.9183, 0.1843, 0.7945], ["O", 0.8046, 0.6632, 0.8363], ["O", 0.1192, 0.0619, 0.7833], ["O", 0.9302, 0.9458, 0.7279], ["Zr", 0.5467, 0.6823, 0.9344], ["O", 0.1392, 0.5466, 0.7859], ["Zr", 0.2841, 0.2728, 0.8107], ["Zr", 0.7287, 0.4963, 0.6915], ["O", 0.4239, 0.5263, 0.7291], ["Er", 0.5584, 0.9226, 0.8761], ["Zr", 0.9715, 0.8303, 0.6929], ["O", 0.2567, 0.3253, 0.8915], ["Zr", 0.9828, 0.099, 0.7611], ["O", 0.5993, 0.3676, 0.7226], ["O", 0.6347, 0.3295, 0.9052], ["O", 0.369, 0.683, 0.6677], ["O", 0.8872, 0.4989, 0.7149], ["O", 0.8652, 0.195, 0.9602], ["O", 0.851, 0.6395, 0.8992], ["Er", 0.4744, 0.3462, 0.8758], ["O", 0.6213, 0.3173, 0.8462], ["O", 0.6233, 0.004, 0.7909], ["O", 0.2375, 0.1312, 0.8452], ["O", 0.159, 0.8333, 0.9596], ["Er", 0.2564, 0.7758, 0.6919], ["O", 0.8697, 0.4269, 0.787], ["O", 0.0925, 0.0114, 0.8975], ["Er", 0.9874, 0.3862, 0.6992], ["O", 0.986, 0.2163, 0.7268], ["O", 0.8753, 0.2048, 0.6665], ["O", 0.4005, 0.2252, 0.7824]]}, "structure_after_r2scan": {"lattice_angstrom": [[9.567, 5.524, 0.0], [-9.567, 5.524, 0.0], [0.0, 0.0, 44.879]], "sites_fractional": [["Ga", 0.0081, 0.5078, 0.627], ["Ga", 0.1602, 0.8354, 0.6259], ["Ga", 0.9917, 0.9944, 0.6275], ["Ga", 0.1663, 0.337, 0.6188], ["Ga", 0.3358, 0.6702, 0.6281], ["Ga", 0.3343, 0.1662, 0.6182], ["Ga", 0.5083, 0.5007, 0.6268], ["Ga", 0.6684, 0.8376, 0.6261], ["Ga", 0.4929, 0.9945, 0.6283], ["Ga", 0.6675, 0.3266, 0.6261], ["Ga", 0.8345, 0.6648, 0.6238], ["Ga", 0.8355, 0.1702, 0.6272], ["N", 0.1727, 0.6742, 0.6113], ["N", 0.3295, 0.9986, 0.6103], ["N", 0.164, 0.1656, 0.6126], ["N", 0.3382, 0.5017, 0.6125], ["N", 0.4998, 0.834, 0.6115], ["N", 0.5022, 0.3329, 0.6108], ["N", 0.6683, 0.669, 0.6109], ["N", 0.8347, 0.0047, 0.6112], ["N", 0.6636, 0.1598, 0.6121], ["N", 0.8342, 0.4951, 0.6113], ["N", 0.9971, 0.8354, 0.61], ["N", 0.0006, 0.3368, 0.6105], ["Ga", 0.1679, 0.6678, 0.5682], ["Ga", 0.3332, 0.9972, 0.5669], ["Ga", 0.1642, 0.1646, 0.5665], ["Ga", 0.3362, 0.5031, 0.5676], ["Ga", 0.5001, 0.8338, 0.5684], ["Ga", 0.5026, 0.3354, 0.5668], ["Ga", 0.6676, 0.6682, 0.5677], ["Ga", 0.8329, 0.0005, 0.5681], ["Ga", 0.6658, 0.1647, 0.5685], ["Ga", 0.8339, 0.4992, 0.5679], ["Ga", 0.9998, 0.8336, 0.5673], ["Ga", 0.9974, 0.3337, 0.567], ["N", 0.0, 0.5, 0.5531], ["N", 0.1667, 0.8333, 0.5531], ["N", 0.0, 0.0, 0.5531], ["N", 0.1667, 0.3333, 0.5531], ["N", 0.3333, 0.6667, 0.5531], ["N", 0.3333, 0.1667, 0.5531], ["N", 0.5, 0.5, 0.5531], ["N", 0.6667, 0.8333, 0.5531], ["N", 0.5, 0.0, 0.5531], ["N", 0.6667, 0.3333, 0.5531], ["N", 0.8333, 0.6667, 0.5531], ["N", 0.8333, 0.1667, 0.5531], ["Ga", 0.0, 0.5, 0.5094], ["Ga", 0.1667, 0.8333, 0.5094], ["Ga", 0.0, 0.0, 0.5094], ["Ga", 0.1667, 0.3333, 0.5094], ["Ga", 0.3333, 0.6667, 0.5094], ["Ga", 0.3333, 0.1667, 0.5094], ["Ga", 0.5, 0.5, 0.5094], ["Ga", 0.6667, 0.8333, 0.5094], ["Ga", 0.5, 0.0, 0.5094], ["Ga", 0.6667, 0.3333, 0.5094], ["Ga", 0.8333, 0.6667, 0.5094], ["Ga", 0.8333, 0.1667, 0.5094], ["N", 0.1667, 0.6667, 0.4952], ["N", 0.3333, 1.0, 0.4952], ["N", 0.1667, 0.1667, 0.4952], ["N", 0.3333, 0.5, 0.4952], ["N", 0.5, 0.8333, 0.4952], ["N", 0.5, 0.3333, 0.4952], ["N", 0.6667, 0.6667, 0.4952], ["N", 0.8333, 1.0, 0.4952], ["N", 0.6667, 0.1667, 0.4952], ["N", 0.8333, 0.5, 0.4952], ["N", 0.0, 0.8333, 0.4952], ["N", 1.0, 0.3333, 0.4952], ["Ga", 0.1667, 0.6667, 0.4516], ["Ga", 0.3333, 1.0, 0.4516], ["Ga", 0.1667, 0.1667, 0.4516], ["Ga", 0.3333, 0.5, 0.4516], ["Ga", 0.5, 0.8333, 0.4516], ["Ga", 0.5, 0.3333, 0.4516], ["Ga", 0.6667, 0.6667, 0.4516], ["Ga", 0.8333, 1.0, 0.4516], ["Ga", 0.6667, 0.1667, 0.4516], ["Ga", 0.8333, 0.5, 0.4516], ["Ga", 0.0, 0.8333, 0.4516], ["Ga", 1.0, 0.3333, 0.4516], ["N", 0.0, 0.5, 0.4373], ["N", 0.1667, 0.8333, 0.4373], ["N", 0.0, 0.0, 0.4373], ["N", 0.1667, 0.3333, 0.4373], ["N", 0.3333, 0.6667, 0.4373], ["N", 0.3333, 0.1667, 0.4373], ["N", 0.5, 0.5, 0.4373], ["N", 0.6667, 0.8333, 0.4373], ["N", 0.5, 0.0, 0.4373], ["N", 0.6667, 0.3333, 0.4373], ["N", 0.8333, 0.6667, 0.4373], ["N", 0.8333, 0.1667, 0.4373], ["Ga", 0.0, 0.5, 0.3937], ["Ga", 0.1667, 0.8333, 0.3937], ["Ga", 0.0, 0.0, 0.3937], ["Ga", 0.1667, 0.3333, 0.3937], ["Ga", 0.3333, 0.6667, 0.3937], ["Ga", 0.3333, 0.1667, 0.3937], ["Ga", 0.5, 0.5, 0.3937], ["Ga", 0.6667, 0.8333, 0.3937], ["Ga", 0.5, 0.0, 0.3937], ["Ga", 0.6667, 0.3333, 0.3937], ["Ga", 0.8333, 0.6667, 0.3937], ["Ga", 0.8333, 0.1667, 0.3937], ["N", 0.1667, 0.6667, 0.3794], ["N", 0.3333, 1.0, 0.3794], ["N", 0.1667, 0.1667, 0.3794], ["N", 0.3333, 0.5, 0.3794], ["N", 0.5, 0.8333, 0.3794], ["N", 0.5, 0.3333, 0.3794], ["N", 0.6667, 0.6667, 0.3794], ["N", 0.8333, 1.0, 0.3794], ["N", 0.6667, 0.1667, 0.3794], ["N", 0.8333, 0.5, 0.3794], ["N", 0.0, 0.8333, 0.3794], ["N", 1.0, 0.3333, 0.3794], ["H", 0.3333, 1.0, 0.3567], ["H", 0.1667, 0.1667, 0.3567], ["H", 0.3333, 0.5, 0.3567], ["H", 0.5, 0.8333, 0.3567], ["H", 0.6667, 0.6667, 0.3567], ["H", 0.6667, 0.1667, 0.3567], ["H", 0.8333, 0.5, 0.3567], ["H", 0.0, 0.8333, 0.3567], ["H", 1.0, 0.3333, 0.3567], ["Ga", 0.9968, 0.5003, 0.9994], ["Ga", 0.1652, 0.8342, 0.9997], ["Ga", 0.9975, 0.9994, 0.9975], ["Ga", 0.1667, 0.3339, 0.9991], ["Ga", 0.3385, 0.6646, 0.9998], ["Ga", 0.3355, 0.1652, 0.0007], ["Ga", 0.5019, 0.4999, 0.9979], ["Ga", 0.6669, 0.8367, 0.0011], ["Ga", 0.495, 0.995, 0.0001], ["Ga", 0.6636, 0.3287, 0.0013], ["Ga", 0.8314, 0.6644, 1.0], ["Ga", 0.8352, 0.1704, 0.0008], ["N", 0.1682, 0.6653, 0.0128], ["N", 0.3311, 0.9982, 0.0152], ["N", 0.1655, 0.1654, 0.0128], ["N", 0.3347, 0.4968, 0.0137], ["N", 0.4997, 0.8327, 0.0151], ["N", 0.5001, 0.3349, 0.0143], ["N", 0.6664, 0.6679, 0.0137], ["N", 0.8353, 0.0026, 0.014], ["N", 0.6644, 0.1623, 0.0143], ["N", 0.831, 0.4977, 0.0146], ["N", 0.9972, 0.8336, 0.0136], ["N", 0.0023, 0.3369, 0.0143], ["Ga", 0.1671, 0.6665, 0.057], ["Ga", 0.333, 0.9996, 0.058], ["Ga", 0.1661, 0.1662, 0.057], ["Ga", 0.3338, 0.4994, 0.0573], ["Ga", 0.4999, 0.8335, 0.058], ["Ga", 0.4999, 0.3341, 0.0577], ["Ga", 0.6664, 0.6664, 0.0574], ["Ga", 0.8342, 0.0003, 0.0576], ["Ga", 0.6661, 0.1656, 0.0578], ["Ga", 0.8333, 0.4999, 0.0579], ["Ga", 0.9996, 0.8339, 0.0572], ["Ga", 0.0008, 0.3343, 0.0577], ["N", 0.0, 0.5, 0.0721], ["N", 0.1667, 0.8333, 0.0721], ["N", 0.0, 0.0, 0.0721], ["N", 0.1667, 0.3333, 0.0721], ["N", 0.3333, 0.6667, 0.0721], ["N", 0.3333, 0.1667, 0.0721], ["N", 0.5, 0.5, 0.0721], ["N", 0.6667, 0.8333, 0.0721], ["N", 0.5, 0.0, 0.0721], ["N", 0.6667, 0.3333, 0.0721], ["N", 0.8333, 0.6667, 0.0721], ["N", 0.8333, 0.1667, 0.0721], ["Ga", 0.0, 0.5, 0.1157], ["Ga", 0.1667, 0.8333, 0.1157], ["Ga", 0.0, 0.0, 0.1157], ["Ga", 0.1667, 0.3333, 0.1157], ["Ga", 0.3333, 0.6667, 0.1157], ["Ga", 0.3333, 0.1667, 0.1157], ["Ga", 0.5, 0.5, 0.1157], ["Ga", 0.6667, 0.8333, 0.1157], ["Ga", 0.5, 0.0, 0.1157], ["Ga", 0.6667, 0.3333, 0.1157], ["Ga", 0.8333, 0.6667, 0.1157], ["Ga", 0.8333, 0.1667, 0.1157], ["N", 0.1667, 0.6667, 0.13], ["N", 0.3333, 1.0, 0.13], ["N", 0.1667, 0.1667, 0.13], ["N", 0.3333, 0.5, 0.13], ["N", 0.5, 0.8333, 0.13], ["N", 0.5, 0.3333, 0.13], ["N", 0.6667, 0.6667, 0.13], ["N", 0.8333, 1.0, 0.13], ["N", 0.6667, 0.1667, 0.13], ["N", 0.8333, 0.5, 0.13], ["N", 0.0, 0.8333, 0.13], ["N", 1.0, 0.3333, 0.13], ["Ga", 0.1667, 0.6667, 0.1736], ["Ga", 0.3333, 1.0, 0.1736], ["Ga", 0.1667, 0.1667, 0.1736], ["Ga", 0.3333, 0.5, 0.1736], ["Ga", 0.5, 0.8333, 0.1736], ["Ga", 0.5, 0.3333, 0.1736], ["Ga", 0.6667, 0.6667, 0.1736], ["Ga", 0.8333, 1.0, 0.1736], ["Ga", 0.6667, 0.1667, 0.1736], ["Ga", 0.8333, 0.5, 0.1736], ["Ga", 0.0, 0.8333, 0.1736], ["Ga", 1.0, 0.3333, 0.1736], ["N", 0.0, 0.5, 0.1879], ["N", 0.1667, 0.8333, 0.1879], ["N", 0.0, 0.0, 0.1879], ["N", 0.1667, 0.3333, 0.1879], ["N", 0.3333, 0.6667, 0.1879], ["N", 0.3333, 0.1667, 0.1879], ["N", 0.5, 0.5, 0.1879], ["N", 0.6667, 0.8333, 0.1879], ["N", 0.5, 0.0, 0.1879], ["N", 0.6667, 0.3333, 0.1879], ["N", 0.8333, 0.6667, 0.1879], ["N", 0.8333, 0.1667, 0.1879], ["Ga", 0.0, 0.5, 0.2315], ["Ga", 0.1667, 0.8333, 0.2315], ["Ga", 0.0, 0.0, 0.2315], ["Ga", 0.1667, 0.3333, 0.2315], ["Ga", 0.3333, 0.6667, 0.2315], ["Ga", 0.3333, 0.1667, 0.2315], ["Ga", 0.5, 0.5, 0.2315], ["Ga", 0.6667, 0.8333, 0.2315], ["Ga", 0.5, 0.0, 0.2315], ["Ga", 0.6667, 0.3333, 0.2315], ["Ga", 0.8333, 0.6667, 0.2315], ["Ga", 0.8333, 0.1667, 0.2315], ["N", 0.1667, 0.6667, 0.2457], ["N", 0.3333, 1.0, 0.2457], ["N", 0.1667, 0.1667, 0.2457], ["N", 0.3333, 0.5, 0.2457], ["N", 0.5, 0.8333, 0.2457], ["N", 0.5, 0.3333, 0.2457], ["N", 0.6667, 0.6667, 0.2457], ["N", 0.8333, 1.0, 0.2457], ["N", 0.6667, 0.1667, 0.2457], ["N", 0.8333, 0.5, 0.2457], ["N", 0.0, 0.8333, 0.2457], ["N", 1.0, 0.3333, 0.2457], ["H", 0.3333, 1.0, 0.2685], ["H", 0.1667, 0.1667, 0.2685], ["H", 0.3333, 0.5, 0.2685], ["H", 0.5, 0.8333, 0.2685], ["H", 0.6667, 0.6667, 0.2685], ["H", 0.6667, 0.1667, 0.2685], ["H", 0.8333, 0.5, 0.2685], ["H", 0.0, 0.8333, 0.2685], ["H", 1.0, 0.3333, 0.2685], ["O", 0.3794, 0.8884, 0.8432], ["Zr", 0.5335, 0.9202, 0.7508], ["Zr", 0.4894, 0.1399, 0.9324], ["Zr", 0.7835, 0.4732, 0.933], ["Er", 0.8007, 0.0203, 0.6975], ["Er", 0.2445, 0.9558, 0.8732], ["O", 0.6685, 0.8541, 0.9595], ["Er", 0.2258, 0.984, 0.7527], ["O", 0.4072, 0.9625, 0.9029], ["O", 0.5756, 0.497, 0.7742], ["O", 0.7403, 0.6678, 0.7114], ["Er", 0.7102, 0.7098, 0.7566], ["Zr", 0.7974, 0.0284, 0.9309], ["O", 0.9912, 0.0003, 0.9553], ["O", 0.6776, 0.0906, 0.9084], ["O", 0.9707, 0.9797, 0.668], ["O", 0.9711, 0.1763, 0.9063], ["O", 0.3483, 0.1648, 0.9597], ["O", 0.8521, 0.6526, 0.6639], ["O", 0.1585, 0.3325, 0.9573], ["Zr", 0.7433, 0.9815, 0.8181], ["O", 0.5202, 0.5206, 0.9568], ["O", 0.0961, 0.7725, 0.8413], ["O", 0.3806, 0.7293, 0.7761], ["O", 0.3234, 0.1553, 0.7219], ["O", 0.0625, 0.525, 0.6654], ["O", 0.0797, 0.798, 0.7237], ["O", 0.5423, 0.5619, 0.889], ["O", 0.7291, 0.8413, 0.9055], ["O", 0.8127, 0.8988, 0.7848], ["Er", 0.9938, 0.6021, 0.7569], ["O", 0.7166, 0.098, 0.8503], ["O", 0.6535, 0.0782, 0.7213], ["Er", 0.2938, 0.7832, 0.9323], ["O", 0.8321, 0.6466, 0.9589], ["O", 0.1317, 0.8385, 0.666], ["Er", 0.0261, 0.5938, 0.8748], ["O", 0.8636, 0.6717, 0.7779], ["O", 0.1573, 0.5666, 0.7255], ["O", 0.1327, 0.7746, 0.9023], ["O", 0.4658, 0.9797, 0.9596], ["O", 0.3953, 0.4154, 0.836], ["O", 0.4252, 0.7162, 0.9007], ["Er", 0.5058, 0.1336, 0.7017], ["Zr", 0.274, 0.5416, 0.7564], ["Zr", 0.4217, 0.3415, 0.7467], ["O", 0.1522, 0.5225, 0.904], ["O", 0.6215, 0.8047, 0.8451], ["Zr", 0.7288, 0.2661, 0.8721], ["O", 0.879, 0.3974, 0.9044], ["O", 0.3709, 0.9253, 0.7298], ["O", 0.3543, 0.1546, 0.903], ["O", 0.2322, 0.347, 0.7723], ["O", 0.101, 0.2816, 0.8353], ["O", 0.6727, 0.8483, 0.6666], ["Er", 0.7057, 0.4675, 0.8066], ["O", 0.1532, 0.807, 0.7843], ["O", 0.6511, 0.3069, 0.6667], ["Zr", 0.0275, 0.3675, 0.9311], ["O", 0.1813, 0.5764, 0.8428], ["Zr", 0.0578, 0.1292, 0.8672], ["Er", 0.991, 0.8178, 0.9298], ["O", 0.5416, 0.5024, 0.6666], ["Zr", 0.247, 0.7448, 0.8151], ["Er", 0.9754, 0.8348, 0.8112], ["Zr", 0.7186, 0.7162, 0.8696], ["Er", 0.3043, 0.516, 0.8718], ["Zr", 0.9849, 0.3708, 0.8114], ["O", 0.9681, 0.4825, 0.9577], ["O", 0.6522, 0.3115, 0.9601], ["Er", 0.5261, 0.6616, 0.6915], ["O", 0.8929, 0.4018, 0.8467], ["O", 0.6052, 0.8103, 0.7302], ["Er", 0.1942, 0.1753, 0.9312], ["O", 0.3728, 0.6703, 0.9591], ["O", 0.9075, 0.9584, 0.8446], ["O", 0.4364, 0.9788, 0.6669], ["O", 0.9016, 0.1702, 0.7947], ["O", 0.7875, 0.653, 0.8353], ["O", 0.1, 0.0443, 0.7826], ["O", 0.9097, 0.9336, 0.7275], ["Zr", 0.5372, 0.6791, 0.9337], ["O", 0.1227, 0.5341, 0.786], ["Zr", 0.2662, 0.2575, 0.8107], ["Zr", 0.7126, 0.4837, 0.6926], ["O", 0.4064, 0.5126, 0.7287], ["Er", 0.54, 0.912, 0.8757], ["Zr", 0.9546, 0.82, 0.6935], ["O", 0.2448, 0.3145, 0.8913], ["Zr", 0.9641, 0.0843, 0.7613], ["O", 0.58, 0.3501, 0.7225], ["O", 0.6208, 0.3227, 0.9046], ["O", 0.3589, 0.6763, 0.6688], ["O", 0.8703, 0.4847, 0.7162], ["O", 0.8554, 0.1844, 0.9598], ["O", 0.8413, 0.6345, 0.899], ["Er", 0.4599, 0.3375, 0.8753], ["O", 0.6094, 0.3138, 0.8457], ["O", 0.6072, 0.988, 0.7904], ["O", 0.2189, 0.1145, 0.8448], ["O", 0.1526, 0.8266, 0.9592], ["Er", 0.2378, 0.7601, 0.6924], ["O", 0.8556, 0.4185, 0.7875], ["O", 0.0802, 0.9982, 0.8976], ["Er", 0.9718, 0.3768, 0.7], ["O", 0.9664, 0.2044, 0.7272], ["O", 0.8665, 0.1972, 0.6673], ["O", 0.38, 0.2084, 0.7821]]}, "definitions": "The barrier for holes is the channel's valence edge less the insulator's, and that for electrons is the insulator's conduction edge less the channel's. By our own rule, the glass's valence edge passes over one filled level for every 20 anions, which in oxides usually puts it 0.2 to 0.7 eV under the highest, and with nitrogen can put it further. Its conduction edge passes over up to as many empty levels that are spread over fewer than ten atoms.", "notes_on_the_results": {"caveats": ["Half or more of this design's stacks partly crystallised, so its mean barriers aren't those of a wholly amorphous insulator."]}, "run_times": ["r²SCAN and HSE06 on the channel's crystal in our DFT code (4 atoms): 11 s on 16 vCPUs (Intel Xeon).", "melt, quench and vibrations of the glass with PET-MAD, 6 runs (99 atoms): 2,040 to 2,109 s each on 4 vCPUs (AMD EPYC).", "r²SCAN relaxation of the glass in our DFT code, 6 runs (99 atoms): 225 to 814 s each on 16 vCPUs (AMD EPYC, Intel Xeon).", "levels of the glass in our DFT code, once with HSE06 and twice with dielectric-dependent PBE0, 6 runs (99 atoms): 215 to 430 s each on 16 vCPUs (AMD EPYC, Intel Xeon).", "melt and quench of the insulator on the channel with PET-MAD, 10 runs (276 atoms): 1,455 to 6,956 s each on 16 vCPUs (AMD EPYC).", "r²SCAN relaxation of the stack in our DFT code, 10 runs (366 atoms): 337 to 1,085 s each on 16 vCPUs (AMD EPYC, Intel Xeon)."]}